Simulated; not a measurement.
{"formula": "SrOs2O8", "space_group": "C2/m", "property": "Bader charges", "method": {"name": "r²SCAN+rVV10, with Bader's analysis of the density", "program": "our DFT code", "known_error": "In our tests on over 100 crystals, our DFT code's and VASP's mean charges of an element differed by 0.01 e in the median, and by about 0.3 e at most, in perchlorates, where our DFT code's match a calculation with all the electrons."}, "notes": ["Sites are numbered by element in the order of the structure's list, and are given only where an element's atoms differ by 0.05 e or more.", "A Bader charge is not an oxidation state: in a salt it's usually smaller, and in an alloy it also counts how the atoms share the space.", "Our own script averages the atoms' charges, and gives any maximum of the density on a bond between two like atoms of a non-metal or metalloid to those atoms.", "Electrons between the atoms, as in an electride, count as an atom's unless the density has a maximum there.", "The values leave out spin–orbit coupling.", "The remaining notes are on the crystal's structure and ground state.", "Without a U, r²SCAN+rVV10 can turn an insulating oxide or halide with moments into a metal.", "The magnetic orders were compared without spin–orbit coupling, which is strong on Os, and can change which is lowest.", "r²SCAN+rVV10 can give a metal moments that are too large, or that the real one lacks, and can choose the wrong order."], "values": {"mean_charges_e": {"Sr": 1.73, "Os": 2.63, "O": -0.87}, "charges_of_unlike_sites_e": {"O1": -0.9, "O2": -0.79, "O3": -0.9}, "mean_basin_volumes_Å3": {"Sr": 17.9, "Os": 12.4, "O": 16.7}}, "structure": {"cell": {"a": 11.674, "b": 6.356, "c": 4.766, "beta": 93.56}, "sites": [["Sr", "2a", 0, 0, 0], ["Os", "4i", 0.3357, 0, 0.3756], ["O", "4i", 0.1918, 0, 0.2562], ["O", "4i", 0.3414, 0, 0.7388], ["O", "8j", 0.0941, 0.2728, 0.7246]], "relaxed_in": "r²SCAN+rVV10", "starting_structure": "a calculated one, made by putting other elements into a structure from the Materials Project or the Crystallography Open Database and relaxing it with the learned potential PET-OMat"}, "ground_state": {"method": "r²SCAN+rVV10", "program": "our DFT code", "energy_above_hull_meV_per_atom": 89, "magnetic_order": "ferromagnetic"}, "notes_on_the_results": {"notes": ["The remaining notes are on the crystal's structure and ground state.", "The crystal's relaxation began in space group P-3m1 with 11 atoms in the primitive cell, and didn't keep that symmetry."]}, "run_times": {"this_property": ["Our DFT code, r²SCAN+rVV10 single point with Bader charges (11 atoms, 576 k-points, spin-polarised): 59 s on 16 vCPUs (Intel Xeon)."]}}